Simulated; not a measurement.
{"material": "amorphous Y₀.₈Nb₀.₂O₁.₇ on GaN", "family": "amorphous insulators on GaN and silicon carbide", "design": {"channel": "GaN", "host": "Y", "guest": "Nb", "share": 0.2, "nitrogen": 0}, "what": "one periodic stack of amorphous Y₀.₈Nb₀.₂O₁.₇ and GaN(0001), with two interfaces", "formula": "Ga120Nb8Y32H18N120O77", "method": "Quenched from the melt with the learned potential PET-MAD, and partly relaxed in r²SCAN with the channel's inner planes held. The barriers use this stack's line-up, HSE06 edges for the channel, and dielectric-dependent PBE0 edges for the vibrating glass. The channel is two mirrored halves, whose backs are capped with hydrogen and face each other across a gap.", "check_against_measurements": {"summary": "Barriers for holes were compared with 18 photoemission values from three groups, mostly of simple oxides on GaN. A change of insulator within one group's values was 0.63 eV off, against 1.03 eV for predicting no change, but among the metal oxides alone it was hardly better than predicting no change. Barriers for electrons failed the same check (1.6 eV off, no better than no change), and oxynitrides, the interface's own dipole and the other properties are unchecked.", "properties": {"barrier for holes": {"bar": "missed, with an error in a change of 0.63 eV, where 0.5 was allowed and predicting no change gives 1.03", "least_change_taken_as_resolved": "0.65 eV"}}, "failed": {"barrier for electrons": "an error in a change of 1.63 eV, against a bar of 0.50 and 1.60 for predicting no change"}}, "known_limit": "Against 12 measured cases on GaN and SiC, ten of this method's conduction edges were within about 0.8 eV, as often high as low. MgO's was about 3 eV too low, and that of an oxide of Al and Ti 1.5 eV too high. So a change in the barrier for electrons between insulators was no better than predicting none.", "caveats": ["By our own rule, a cell is partly crystallised if its cations' strongest Bragg peak is over half a perfect crystal's. Glassy ones have 0.15 to 0.4 of it, and some lie between.", "The hybrid's gaps of these glasses can miss those of real films by about 2 eV either way. Silica's is 9.9 eV against a measured 8.9 (Afanas'ev and Stesmans, 2000), and MgO's barriers on GaN are 2.3 eV for holes and 0.1 for electrons, against a measured 1.2 and 2.8 (Supardan and colleagues, 2019)."], "quench_ps": 14.1, "partly_crystallised": false, "strongest_bragg_peak_of_the_cations": 0.295, "barriers_ev": {"electrons": 1.281, "holes": 1.168}, "r2scan_gap_at_one_k_point_ev": 2.399, "largest_force_left_ev_angstrom": 0.208, "structure_from_learned_potential": {"lattice_angstrom": [[9.567, 5.524, 0.0], [-9.567, 5.524, 0.0], [0.0, 0.0, 46.052]], "sites_fractional": [["Ga", 0.9997, 0.5032, 0.608], ["Ga", 0.1675, 0.8374, 0.6127], ["Ga", 0.9964, 0.0027, 0.608], ["Ga", 0.1668, 0.3386, 0.6126], ["Ga", 0.3381, 0.677, 0.6105], ["Ga", 0.3306, 0.1706, 0.6126], ["Ga", 0.5004, 0.5034, 0.6024], ["Ga", 0.6669, 0.8416, 0.6104], ["Ga", 0.5003, 0.0046, 0.6081], ["Ga", 0.667, 0.3352, 0.6081], ["Ga", 0.8341, 0.6666, 0.6095], ["Ga", 0.8346, 0.1725, 0.6067], ["N", 0.1704, 0.6722, 0.5962], ["N", 0.3322, 0.0059, 0.5965], ["N", 0.1665, 0.1721, 0.5969], ["N", 0.3338, 0.5067, 0.5964], ["N", 0.501, 0.8375, 0.5951], ["N", 0.4975, 0.3348, 0.5953], ["N", 0.6672, 0.6732, 0.5962], ["N", 0.8304, 0.0018, 0.5942], ["N", 0.6662, 0.1692, 0.5942], ["N", 0.8323, 0.5012, 0.5941], ["N", 0.9999, 0.8359, 0.5957], ["N", 0.0047, 0.3381, 0.5949], ["Ga", 0.1675, 0.6683, 0.5536], ["Ga", 0.3321, 0.0004, 0.5539], ["Ga", 0.1672, 0.1679, 0.5539], ["Ga", 0.331, 0.5006, 0.5528], ["Ga", 0.5001, 0.8336, 0.5529], ["Ga", 0.4992, 0.3313, 0.5524], ["Ga", 0.6689, 0.6695, 0.5526], ["Ga", 0.833, 0.9999, 0.5524], ["Ga", 0.6665, 0.1666, 0.5523], ["Ga", 0.8334, 0.5001, 0.5525], ["Ga", 0.0009, 0.8337, 0.5535], ["Ga", 0.0013, 0.3341, 0.5529], ["N", 0.0, 0.5, 0.539], ["N", 0.1667, 0.8333, 0.539], ["N", 0.0, 0.0, 0.539], ["N", 0.1667, 0.3333, 0.539], ["N", 0.3333, 0.6667, 0.539], ["N", 0.3333, 0.1667, 0.539], ["N", 0.5, 0.5, 0.539], ["N", 0.6667, 0.8333, 0.539], ["N", 0.5, 0.0, 0.539], ["N", 0.6667, 0.3333, 0.539], ["N", 0.8333, 0.6667, 0.539], ["N", 0.8333, 0.1667, 0.539], ["Ga", 0.0, 0.5, 0.4965], ["Ga", 0.1667, 0.8333, 0.4965], ["Ga", 0.0, 0.0, 0.4965], ["Ga", 0.1667, 0.3333, 0.4965], ["Ga", 0.3333, 0.6667, 0.4965], ["Ga", 0.3333, 0.1667, 0.4965], ["Ga", 0.5, 0.5, 0.4965], ["Ga", 0.6667, 0.8333, 0.4965], ["Ga", 0.5, 0.0, 0.4965], ["Ga", 0.6667, 0.3333, 0.4965], ["Ga", 0.8333, 0.6667, 0.4965], ["Ga", 0.8333, 0.1667, 0.4965], ["N", 0.1667, 0.6667, 0.4826], ["N", 0.3333, 1.0, 0.4826], ["N", 0.1667, 0.1667, 0.4826], ["N", 0.3333, 0.5, 0.4826], ["N", 0.5, 0.8333, 0.4826], ["N", 0.5, 0.3333, 0.4826], ["N", 0.6667, 0.6667, 0.4826], ["N", 0.8333, 1.0, 0.4826], ["N", 0.6667, 0.1667, 0.4826], ["N", 0.8333, 0.5, 0.4826], ["N", 0.0, 0.8333, 0.4826], ["N", 1.0, 0.3333, 0.4826], ["Ga", 0.1667, 0.6667, 0.4401], ["Ga", 0.3333, 1.0, 0.4401], ["Ga", 0.1667, 0.1667, 0.4401], ["Ga", 0.3333, 0.5, 0.4401], ["Ga", 0.5, 0.8333, 0.4401], ["Ga", 0.5, 0.3333, 0.4401], ["Ga", 0.6667, 0.6667, 0.4401], ["Ga", 0.8333, 1.0, 0.4401], ["Ga", 0.6667, 0.1667, 0.4401], ["Ga", 0.8333, 0.5, 0.4401], ["Ga", 0.0, 0.8333, 0.4401], ["Ga", 1.0, 0.3333, 0.4401], ["N", 0.0, 0.5, 0.4262], ["N", 0.1667, 0.8333, 0.4262], ["N", 0.0, 0.0, 0.4262], ["N", 0.1667, 0.3333, 0.4262], ["N", 0.3333, 0.6667, 0.4262], ["N", 0.3333, 0.1667, 0.4262], ["N", 0.5, 0.5, 0.4262], ["N", 0.6667, 0.8333, 0.4262], ["N", 0.5, 0.0, 0.4262], ["N", 0.6667, 0.3333, 0.4262], ["N", 0.8333, 0.6667, 0.4262], ["N", 0.8333, 0.1667, 0.4262], ["Ga", 0.0, 0.5, 0.3837], ["Ga", 0.1667, 0.8333, 0.3837], ["Ga", 0.0, 0.0, 0.3837], ["Ga", 0.1667, 0.3333, 0.3837], ["Ga", 0.3333, 0.6667, 0.3837], ["Ga", 0.3333, 0.1667, 0.3837], ["Ga", 0.5, 0.5, 0.3837], ["Ga", 0.6667, 0.8333, 0.3837], ["Ga", 0.5, 0.0, 0.3837], ["Ga", 0.6667, 0.3333, 0.3837], ["Ga", 0.8333, 0.6667, 0.3837], ["Ga", 0.8333, 0.1667, 0.3837], ["N", 0.1667, 0.6667, 0.3698], ["N", 0.3333, 1.0, 0.3698], ["N", 0.1667, 0.1667, 0.3698], ["N", 0.3333, 0.5, 0.3698], ["N", 0.5, 0.8333, 0.3698], ["N", 0.5, 0.3333, 0.3698], ["N", 0.6667, 0.6667, 0.3698], ["N", 0.8333, 1.0, 0.3698], ["N", 0.6667, 0.1667, 0.3698], ["N", 0.8333, 0.5, 0.3698], ["N", 0.0, 0.8333, 0.3698], ["N", 1.0, 0.3333, 0.3698], ["H", 0.3333, 1.0, 0.3476], ["H", 0.1667, 0.1667, 0.3476], ["H", 0.3333, 0.5, 0.3476], ["H", 0.5, 0.8333, 0.3476], ["H", 0.6667, 0.6667, 0.3476], ["H", 0.6667, 0.1667, 0.3476], ["H", 0.8333, 0.5, 0.3476], ["H", 0.0, 0.8333, 0.3476], ["H", 1.0, 0.3333, 0.3476], ["Ga", 0.003, 0.4949, 0.001], ["Ga", 0.1685, 0.8305, 0.998], ["Ga", 0.002, 0.9993, 0.0072], ["Ga", 0.1685, 0.3313, 0.9991], ["Ga", 0.3333, 0.6688, 0.9981], ["Ga", 0.3403, 0.1623, 0.9972], ["Ga", 0.4983, 0.4956, 0.9983], ["Ga", 0.6653, 0.8241, 0.9994], ["Ga", 0.5068, 0.0014, 0.9992], ["Ga", 0.6722, 0.3382, 0.9987], ["Ga", 0.8396, 0.6651, 0.9994], ["Ga", 0.8343, 0.1675, 0.0027], ["N", 0.168, 0.666, 0.0138], ["N", 0.336, 0.9965, 0.0127], ["N", 0.173, 0.1651, 0.0131], ["N", 0.3341, 0.5005, 0.0125], ["N", 0.5032, 0.833, 0.0134], ["N", 0.5005, 0.3314, 0.0129], ["N", 0.6684, 0.6601, 0.0132], ["N", 0.8319, 0.9949, 0.0141], ["N", 0.6672, 0.1695, 0.0143], ["N", 0.8378, 0.4992, 0.0144], ["N", 0.004, 0.8331, 0.014], ["N", 0.0046, 0.3294, 0.0153], ["Ga", 0.1674, 0.6668, 0.0559], ["Ga", 0.3337, 0.9996, 0.0554], ["Ga", 0.17, 0.1687, 0.0566], ["Ga", 0.334, 0.5009, 0.0554], ["Ga", 0.4999, 0.8333, 0.0558], ["Ga", 0.5003, 0.3333, 0.0555], ["Ga", 0.6666, 0.6652, 0.0558], ["Ga", 0.8314, 0.9989, 0.0572], ["Ga", 0.6657, 0.1674, 0.0564], ["Ga", 0.8335, 0.4992, 0.0563], ["Ga", 0.0007, 0.8312, 0.0569], ["Ga", 0.0013, 0.3336, 0.0569], ["N", 0.0, 0.5, 0.0703], ["N", 0.1667, 0.8333, 0.0703], ["N", 0.0, 0.0, 0.0703], ["N", 0.1667, 0.3333, 0.0703], ["N", 0.3333, 0.6667, 0.0703], ["N", 0.3333, 0.1667, 0.0703], ["N", 0.5, 0.5, 0.0703], ["N", 0.6667, 0.8333, 0.0703], ["N", 0.5, 0.0, 0.0703], ["N", 0.6667, 0.3333, 0.0703], ["N", 0.8333, 0.6667, 0.0703], ["N", 0.8333, 0.1667, 0.0703], ["Ga", 0.0, 0.5, 0.1128], ["Ga", 0.1667, 0.8333, 0.1128], ["Ga", 0.0, 0.0, 0.1128], ["Ga", 0.1667, 0.3333, 0.1128], ["Ga", 0.3333, 0.6667, 0.1128], ["Ga", 0.3333, 0.1667, 0.1128], ["Ga", 0.5, 0.5, 0.1128], ["Ga", 0.6667, 0.8333, 0.1128], ["Ga", 0.5, 0.0, 0.1128], ["Ga", 0.6667, 0.3333, 0.1128], ["Ga", 0.8333, 0.6667, 0.1128], ["Ga", 0.8333, 0.1667, 0.1128], ["N", 0.1667, 0.6667, 0.1267], ["N", 0.3333, 1.0, 0.1267], ["N", 0.1667, 0.1667, 0.1267], ["N", 0.3333, 0.5, 0.1267], ["N", 0.5, 0.8333, 0.1267], ["N", 0.5, 0.3333, 0.1267], ["N", 0.6667, 0.6667, 0.1267], ["N", 0.8333, 1.0, 0.1267], ["N", 0.6667, 0.1667, 0.1267], ["N", 0.8333, 0.5, 0.1267], ["N", 0.0, 0.8333, 0.1267], ["N", 1.0, 0.3333, 0.1267], ["Ga", 0.1667, 0.6667, 0.1692], ["Ga", 0.3333, 1.0, 0.1692], ["Ga", 0.1667, 0.1667, 0.1692], ["Ga", 0.3333, 0.5, 0.1692], ["Ga", 0.5, 0.8333, 0.1692], ["Ga", 0.5, 0.3333, 0.1692], ["Ga", 0.6667, 0.6667, 0.1692], ["Ga", 0.8333, 1.0, 0.1692], ["Ga", 0.6667, 0.1667, 0.1692], ["Ga", 0.8333, 0.5, 0.1692], ["Ga", 0.0, 0.8333, 0.1692], ["Ga", 1.0, 0.3333, 0.1692], ["N", 0.0, 0.5, 0.1831], ["N", 0.1667, 0.8333, 0.1831], ["N", 0.0, 0.0, 0.1831], ["N", 0.1667, 0.3333, 0.1831], ["N", 0.3333, 0.6667, 0.1831], ["N", 0.3333, 0.1667, 0.1831], ["N", 0.5, 0.5, 0.1831], ["N", 0.6667, 0.8333, 0.1831], ["N", 0.5, 0.0, 0.1831], ["N", 0.6667, 0.3333, 0.1831], ["N", 0.8333, 0.6667, 0.1831], ["N", 0.8333, 0.1667, 0.1831], ["Ga", 0.0, 0.5, 0.2256], ["Ga", 0.1667, 0.8333, 0.2256], ["Ga", 0.0, 0.0, 0.2256], ["Ga", 0.1667, 0.3333, 0.2256], ["Ga", 0.3333, 0.6667, 0.2256], ["Ga", 0.3333, 0.1667, 0.2256], ["Ga", 0.5, 0.5, 0.2256], ["Ga", 0.6667, 0.8333, 0.2256], ["Ga", 0.5, 0.0, 0.2256], ["Ga", 0.6667, 0.3333, 0.2256], ["Ga", 0.8333, 0.6667, 0.2256], ["Ga", 0.8333, 0.1667, 0.2256], ["N", 0.1667, 0.6667, 0.2395], ["N", 0.3333, 1.0, 0.2395], ["N", 0.1667, 0.1667, 0.2395], ["N", 0.3333, 0.5, 0.2395], ["N", 0.5, 0.8333, 0.2395], ["N", 0.5, 0.3333, 0.2395], ["N", 0.6667, 0.6667, 0.2395], ["N", 0.8333, 1.0, 0.2395], ["N", 0.6667, 0.1667, 0.2395], ["N", 0.8333, 0.5, 0.2395], ["N", 0.0, 0.8333, 0.2395], ["N", 1.0, 0.3333, 0.2395], ["H", 0.3333, 1.0, 0.2616], ["H", 0.1667, 0.1667, 0.2616], ["H", 0.3333, 0.5, 0.2616], ["H", 0.5, 0.8333, 0.2616], ["H", 0.6667, 0.6667, 0.2616], ["H", 0.6667, 0.1667, 0.2616], ["H", 0.8333, 0.5, 0.2616], ["H", 0.0, 0.8333, 0.2616], ["H", 1.0, 0.3333, 0.2616], ["Y", 0.186, 0.8218, 0.8632], ["O", 0.1073, 0.7232, 0.7868], ["O", 0.2052, 0.7102, 0.9009], ["O", 0.3636, 0.7054, 0.6525], ["Y", 0.2781, 0.3074, 0.7887], ["Y", 0.8295, 0.3925, 0.8738], ["O", 0.1426, 0.2311, 0.8275], ["O", 0.528, 0.0153, 0.9585], ["Y", 0.5697, 0.9928, 0.8681], ["O", 0.689, 0.0262, 0.6937], ["O", 0.4967, 0.325, 0.8994], ["O", 0.0372, 0.4036, 0.8428], ["O", 0.2146, 0.4449, 0.7117], ["O", 0.4427, 0.9656, 0.7033], ["Nb", 0.9862, 0.2108, 0.8443], ["O", 0.1374, 0.2484, 0.7488], ["O", 0.824, 0.6485, 0.6484], ["O", 0.3944, 0.2112, 0.7141], ["O", 0.3405, 0.1933, 0.6525], ["Y", 0.5525, 0.1971, 0.9305], ["O", 0.0108, 0.4735, 0.962], ["O", 0.3921, 0.0103, 0.8887], ["O", 0.994, 0.4972, 0.6475], ["O", 0.4313, 0.343, 0.8288], ["O", 0.9257, 0.0324, 0.9233], ["O", 0.5381, 0.1288, 0.8321], ["O", 0.1285, 0.0183, 0.7039], ["Nb", 0.8515, 0.0493, 0.6734], ["O", 0.4986, 0.9973, 0.6482], ["Nb", 0.0219, 0.3282, 0.7336], ["Y", 0.7077, 0.9934, 0.9353], ["O", 0.6476, 0.6559, 0.8964], ["O", 0.9675, 0.4352, 0.7074], ["O", 0.4866, 0.4893, 0.9572], ["Y", 0.3439, 0.8662, 0.9321], ["O", 0.0099, 0.8329, 0.7507], ["O", 0.9263, 0.7887, 0.8176], ["Y", 0.9916, 0.2986, 0.9353], ["O", 0.0014, 0.6209, 0.8508], ["O", 0.3523, 0.556, 0.8468], ["O", 0.845, 0.1689, 0.6463], ["O", 0.6772, 0.3639, 0.9587], ["O", 0.6405, 0.6692, 0.8241], ["Y", 0.2545, 0.9458, 0.7258], ["Y", 0.6288, 0.972, 0.7416], ["Nb", 0.5084, 0.8643, 0.6758], ["O", 0.6062, 0.1043, 0.776], ["O", 0.2722, 0.005, 0.7709], ["Nb", 0.0858, 0.8916, 0.7924], ["O", 0.7011, 0.1629, 0.9052], ["O", 0.8747, 0.6514, 0.7051], ["O", 0.2246, 0.9801, 0.8275], ["O", 0.0174, 0.8594, 0.8866], ["O", 0.8594, 0.1614, 0.7427], ["O", 0.8372, 0.5582, 0.9022], ["Y", 0.1956, 0.5256, 0.8784], ["O", 0.1641, 0.3063, 0.9593], ["Y", 0.3156, 0.2979, 0.9303], ["Y", 0.5027, 0.1651, 0.6763], ["Y", 0.323, 0.6333, 0.7426], ["O", 0.3566, 0.5281, 0.7802], ["Y", 0.1643, 0.5357, 0.6749], ["O", 0.6657, 0.3246, 0.7091], ["O", 0.0414, 0.235, 0.8844], ["O", 0.6555, 0.3207, 0.6474], ["O", 0.7926, 0.3693, 0.8051], ["O", 0.8775, 0.1489, 0.8051], ["O", 0.9031, 0.9977, 0.8555], ["O", 0.1661, 0.8203, 0.9583], ["O", 0.9627, 0.9949, 0.6479], ["Y", 0.3816, 0.1689, 0.8583], ["Y", 0.0183, 0.5299, 0.8096], ["O", 0.7442, 0.8667, 0.7598], ["Y", 0.7209, 0.7017, 0.7274], ["Nb", 0.717, 0.1712, 0.8098], ["Y", 0.9842, 0.8333, 0.6735], ["O", 0.6588, 0.8671, 0.651], ["O", 0.5069, 0.7624, 0.7112], ["Y", 0.9815, 0.6147, 0.741], ["O", 0.0571, 0.4643, 0.7631], ["O", 0.6986, 0.4728, 0.8505], ["Y", 0.8284, 0.6872, 0.8634], ["O", 0.5275, 0.8545, 0.9065], ["O", 0.6252, 0.9398, 0.8212], ["Y", 0.6911, 0.5476, 0.934], ["O", 0.3466, 0.806, 0.8375], ["O", 0.4356, 0.8185, 0.7703], ["O", 0.8666, 0.6688, 0.9603], ["O", 0.0015, 0.1805, 0.6968], ["Y", 0.4564, 0.6993, 0.8131], ["O", 0.7812, 0.1853, 0.8517], ["O", 0.475, 0.3196, 0.7718], ["Y", 0.3985, 0.9555, 0.8002], ["Y", 0.8219, 0.4732, 0.6745], ["Y", 0.0156, 0.626, 0.9328], ["Y", 0.2321, 0.2471, 0.6879], ["Y", 0.4802, 0.6609, 0.9307], ["O", 0.3426, 0.6934, 0.9583], ["Y", 0.8045, 0.9022, 0.8078], ["O", 0.1885, 0.7143, 0.7212], ["O", 0.5298, 0.5029, 0.7163], ["O", 0.8369, 0.8916, 0.7006], ["Y", 0.9798, 0.0235, 0.7389], ["O", 0.0233, 0.0206, 0.7867], ["O", 0.659, 0.8057, 0.9595], ["Nb", 0.0178, 0.0305, 0.8906], ["O", 0.335, 0.4783, 0.9037], ["O", 0.2125, 0.1382, 0.8924], ["O", 0.7264, 0.5313, 0.7567], ["O", 0.9992, 0.4429, 0.9036], ["Nb", 0.5551, 0.3681, 0.7338], ["O", 0.1949, 0.3722, 0.6518], ["O", 0.8286, 0.1636, 0.9636], ["Y", 0.4932, 0.4994, 0.8665], ["O", 0.3602, 0.1615, 0.9571], ["O", 0.1551, 0.8351, 0.6516], ["Y", 0.6372, 0.4658, 0.8049]]}, "structure_after_r2scan": {"lattice_angstrom": [[9.567, 5.524, 0.0], [-9.567, 5.524, 0.0], [0.0, 0.0, 46.052]], "sites_fractional": [["Ga", 0.9974, 0.5026, 0.6088], ["Ga", 0.1649, 0.8359, 0.613], ["Ga", 0.9947, 0.0029, 0.6084], ["Ga", 0.1646, 0.3397, 0.6121], ["Ga", 0.3351, 0.6763, 0.6107], ["Ga", 0.3273, 0.1693, 0.6114], ["Ga", 0.4985, 0.5028, 0.6026], ["Ga", 0.6639, 0.8414, 0.6103], ["Ga", 0.4977, 0.0055, 0.6084], ["Ga", 0.6641, 0.3341, 0.6086], ["Ga", 0.8309, 0.6654, 0.6097], ["Ga", 0.8329, 0.172, 0.6072], ["N", 0.1676, 0.6711, 0.5963], ["N", 0.3291, 0.0041, 0.5963], ["N", 0.1633, 0.172, 0.5965], ["N", 0.3326, 0.507, 0.5962], ["N", 0.4985, 0.8379, 0.5953], ["N", 0.4958, 0.3344, 0.5951], ["N", 0.6651, 0.6733, 0.5962], ["N", 0.8287, 0.0015, 0.5945], ["N", 0.6648, 0.1691, 0.5944], ["N", 0.8299, 0.5003, 0.5945], ["N", 0.9977, 0.8356, 0.5961], ["N", 0.0015, 0.3379, 0.595], ["Ga", 0.1669, 0.668, 0.5538], ["Ga", 0.3317, 0.9999, 0.5538], ["Ga", 0.1664, 0.1677, 0.5538], ["Ga", 0.3309, 0.5008, 0.5529], ["Ga", 0.4998, 0.8338, 0.5531], ["Ga", 0.4992, 0.3314, 0.5524], ["Ga", 0.6686, 0.6695, 0.5527], ["Ga", 0.8328, 1.0, 0.5526], ["Ga", 0.6664, 0.1666, 0.5525], ["Ga", 0.8333, 0.5, 0.5528], ["Ga", 0.0007, 0.8338, 0.5537], ["Ga", 0.0008, 0.3342, 0.553], ["N", 0.0, 0.5, 0.539], ["N", 0.1667, 0.8333, 0.539], ["N", 0.0, 0.0, 0.539], ["N", 0.1667, 0.3333, 0.539], ["N", 0.3333, 0.6667, 0.539], ["N", 0.3333, 0.1667, 0.539], ["N", 0.5, 0.5, 0.539], ["N", 0.6667, 0.8333, 0.539], ["N", 0.5, 0.0, 0.539], ["N", 0.6667, 0.3333, 0.539], ["N", 0.8333, 0.6667, 0.539], ["N", 0.8333, 0.1667, 0.539], ["Ga", 0.0, 0.5, 0.4965], ["Ga", 0.1667, 0.8333, 0.4965], ["Ga", 0.0, 0.0, 0.4965], ["Ga", 0.1667, 0.3333, 0.4965], ["Ga", 0.3333, 0.6667, 0.4965], ["Ga", 0.3333, 0.1667, 0.4965], ["Ga", 0.5, 0.5, 0.4965], ["Ga", 0.6667, 0.8333, 0.4965], ["Ga", 0.5, 0.0, 0.4965], ["Ga", 0.6667, 0.3333, 0.4965], ["Ga", 0.8333, 0.6667, 0.4965], ["Ga", 0.8333, 0.1667, 0.4965], ["N", 0.1667, 0.6667, 0.4826], ["N", 0.3333, 1.0, 0.4826], ["N", 0.1667, 0.1667, 0.4826], ["N", 0.3333, 0.5, 0.4826], ["N", 0.5, 0.8333, 0.4826], ["N", 0.5, 0.3333, 0.4826], ["N", 0.6667, 0.6667, 0.4826], ["N", 0.8333, 1.0, 0.4826], ["N", 0.6667, 0.1667, 0.4826], ["N", 0.8333, 0.5, 0.4826], ["N", 0.0, 0.8333, 0.4826], ["N", 1.0, 0.3333, 0.4826], ["Ga", 0.1667, 0.6667, 0.4401], ["Ga", 0.3333, 1.0, 0.4401], ["Ga", 0.1667, 0.1667, 0.4401], ["Ga", 0.3333, 0.5, 0.4401], ["Ga", 0.5, 0.8333, 0.4401], ["Ga", 0.5, 0.3333, 0.4401], ["Ga", 0.6667, 0.6667, 0.4401], ["Ga", 0.8333, 1.0, 0.4401], ["Ga", 0.6667, 0.1667, 0.4401], ["Ga", 0.8333, 0.5, 0.4401], ["Ga", 0.0, 0.8333, 0.4401], ["Ga", 1.0, 0.3333, 0.4401], ["N", 0.0, 0.5, 0.4262], ["N", 0.1667, 0.8333, 0.4262], ["N", 0.0, 0.0, 0.4262], ["N", 0.1667, 0.3333, 0.4262], ["N", 0.3333, 0.6667, 0.4262], ["N", 0.3333, 0.1667, 0.4262], ["N", 0.5, 0.5, 0.4262], ["N", 0.6667, 0.8333, 0.4262], ["N", 0.5, 0.0, 0.4262], ["N", 0.6667, 0.3333, 0.4262], ["N", 0.8333, 0.6667, 0.4262], ["N", 0.8333, 0.1667, 0.4262], ["Ga", 0.0, 0.5, 0.3837], ["Ga", 0.1667, 0.8333, 0.3837], ["Ga", 0.0, 0.0, 0.3837], ["Ga", 0.1667, 0.3333, 0.3837], ["Ga", 0.3333, 0.6667, 0.3837], ["Ga", 0.3333, 0.1667, 0.3837], ["Ga", 0.5, 0.5, 0.3837], ["Ga", 0.6667, 0.8333, 0.3837], ["Ga", 0.5, 0.0, 0.3837], ["Ga", 0.6667, 0.3333, 0.3837], ["Ga", 0.8333, 0.6667, 0.3837], ["Ga", 0.8333, 0.1667, 0.3837], ["N", 0.1667, 0.6667, 0.3698], ["N", 0.3333, 1.0, 0.3698], ["N", 0.1667, 0.1667, 0.3698], ["N", 0.3333, 0.5, 0.3698], ["N", 0.5, 0.8333, 0.3698], ["N", 0.5, 0.3333, 0.3698], ["N", 0.6667, 0.6667, 0.3698], ["N", 0.8333, 1.0, 0.3698], ["N", 0.6667, 0.1667, 0.3698], ["N", 0.8333, 0.5, 0.3698], ["N", 0.0, 0.8333, 0.3698], ["N", 1.0, 0.3333, 0.3698], ["H", 0.3333, 1.0, 0.3476], ["H", 0.1667, 0.1667, 0.3476], ["H", 0.3333, 0.5, 0.3476], ["H", 0.5, 0.8333, 0.3476], ["H", 0.6667, 0.6667, 0.3476], ["H", 0.6667, 0.1667, 0.3476], ["H", 0.8333, 0.5, 0.3476], ["H", 0.0, 0.8333, 0.3476], ["H", 1.0, 0.3333, 0.3476], ["Ga", 0.002, 0.4937, 0.0008], ["Ga", 0.1679, 0.8287, 0.9976], ["Ga", 0.0016, 0.998, 0.0066], ["Ga", 0.1671, 0.3292, 0.9991], ["Ga", 0.3323, 0.6667, 0.9981], ["Ga", 0.3406, 0.16, 0.9978], ["Ga", 0.4979, 0.4933, 0.9986], ["Ga", 0.6636, 0.8205, 0.0002], ["Ga", 0.5052, 0.9985, 0.9994], ["Ga", 0.6716, 0.3359, 0.9991], ["Ga", 0.8382, 0.6627, 0.999], ["Ga", 0.8334, 0.1655, 0.003], ["N", 0.1671, 0.6644, 0.0138], ["N", 0.3349, 0.9936, 0.013], ["N", 0.1728, 0.1636, 0.0132], ["N", 0.3334, 0.4987, 0.0125], ["N", 0.5019, 0.8306, 0.0137], ["N", 0.5005, 0.3296, 0.0133], ["N", 0.668, 0.6572, 0.0136], ["N", 0.8312, 0.9926, 0.0143], ["N", 0.6662, 0.1672, 0.0144], ["N", 0.8372, 0.4977, 0.0144], ["N", 0.0031, 0.8314, 0.0135], ["N", 0.0037, 0.3283, 0.0153], ["Ga", 0.1672, 0.6666, 0.0558], ["Ga", 0.3335, 0.9991, 0.0555], ["Ga", 0.1697, 0.1685, 0.0564], ["Ga", 0.3337, 0.5007, 0.0554], ["Ga", 0.4995, 0.833, 0.0559], ["Ga", 0.5003, 0.3332, 0.0556], ["Ga", 0.6666, 0.6646, 0.0559], ["Ga", 0.8315, 0.9986, 0.0572], ["Ga", 0.6654, 0.1671, 0.0564], ["Ga", 0.8335, 0.4992, 0.0562], ["Ga", 0.0006, 0.8309, 0.0566], ["Ga", 0.0013, 0.3337, 0.0568], ["N", 0.0, 0.5, 0.0703], ["N", 0.1667, 0.8333, 0.0703], ["N", 0.0, 0.0, 0.0703], ["N", 0.1667, 0.3333, 0.0703], ["N", 0.3333, 0.6667, 0.0703], ["N", 0.3333, 0.1667, 0.0703], ["N", 0.5, 0.5, 0.0703], ["N", 0.6667, 0.8333, 0.0703], ["N", 0.5, 0.0, 0.0703], ["N", 0.6667, 0.3333, 0.0703], ["N", 0.8333, 0.6667, 0.0703], ["N", 0.8333, 0.1667, 0.0703], ["Ga", 0.0, 0.5, 0.1128], ["Ga", 0.1667, 0.8333, 0.1128], ["Ga", 0.0, 0.0, 0.1128], ["Ga", 0.1667, 0.3333, 0.1128], ["Ga", 0.3333, 0.6667, 0.1128], ["Ga", 0.3333, 0.1667, 0.1128], ["Ga", 0.5, 0.5, 0.1128], ["Ga", 0.6667, 0.8333, 0.1128], ["Ga", 0.5, 0.0, 0.1128], ["Ga", 0.6667, 0.3333, 0.1128], ["Ga", 0.8333, 0.6667, 0.1128], ["Ga", 0.8333, 0.1667, 0.1128], ["N", 0.1667, 0.6667, 0.1267], ["N", 0.3333, 1.0, 0.1267], ["N", 0.1667, 0.1667, 0.1267], ["N", 0.3333, 0.5, 0.1267], ["N", 0.5, 0.8333, 0.1267], ["N", 0.5, 0.3333, 0.1267], ["N", 0.6667, 0.6667, 0.1267], ["N", 0.8333, 1.0, 0.1267], ["N", 0.6667, 0.1667, 0.1267], ["N", 0.8333, 0.5, 0.1267], ["N", 0.0, 0.8333, 0.1267], ["N", 1.0, 0.3333, 0.1267], ["Ga", 0.1667, 0.6667, 0.1692], ["Ga", 0.3333, 1.0, 0.1692], ["Ga", 0.1667, 0.1667, 0.1692], ["Ga", 0.3333, 0.5, 0.1692], ["Ga", 0.5, 0.8333, 0.1692], ["Ga", 0.5, 0.3333, 0.1692], ["Ga", 0.6667, 0.6667, 0.1692], ["Ga", 0.8333, 1.0, 0.1692], ["Ga", 0.6667, 0.1667, 0.1692], ["Ga", 0.8333, 0.5, 0.1692], ["Ga", 0.0, 0.8333, 0.1692], ["Ga", 1.0, 0.3333, 0.1692], ["N", 0.0, 0.5, 0.1831], ["N", 0.1667, 0.8333, 0.1831], ["N", 0.0, 0.0, 0.1831], ["N", 0.1667, 0.3333, 0.1831], ["N", 0.3333, 0.6667, 0.1831], ["N", 0.3333, 0.1667, 0.1831], ["N", 0.5, 0.5, 0.1831], ["N", 0.6667, 0.8333, 0.1831], ["N", 0.5, 0.0, 0.1831], ["N", 0.6667, 0.3333, 0.1831], ["N", 0.8333, 0.6667, 0.1831], ["N", 0.8333, 0.1667, 0.1831], ["Ga", 0.0, 0.5, 0.2256], ["Ga", 0.1667, 0.8333, 0.2256], ["Ga", 0.0, 0.0, 0.2256], ["Ga", 0.1667, 0.3333, 0.2256], ["Ga", 0.3333, 0.6667, 0.2256], ["Ga", 0.3333, 0.1667, 0.2256], ["Ga", 0.5, 0.5, 0.2256], ["Ga", 0.6667, 0.8333, 0.2256], ["Ga", 0.5, 0.0, 0.2256], ["Ga", 0.6667, 0.3333, 0.2256], ["Ga", 0.8333, 0.6667, 0.2256], ["Ga", 0.8333, 0.1667, 0.2256], ["N", 0.1667, 0.6667, 0.2395], ["N", 0.3333, 1.0, 0.2395], ["N", 0.1667, 0.1667, 0.2395], ["N", 0.3333, 0.5, 0.2395], ["N", 0.5, 0.8333, 0.2395], ["N", 0.5, 0.3333, 0.2395], ["N", 0.6667, 0.6667, 0.2395], ["N", 0.8333, 1.0, 0.2395], ["N", 0.6667, 0.1667, 0.2395], ["N", 0.8333, 0.5, 0.2395], ["N", 0.0, 0.8333, 0.2395], ["N", 1.0, 0.3333, 0.2395], ["H", 0.3333, 1.0, 0.2616], ["H", 0.1667, 0.1667, 0.2616], ["H", 0.3333, 0.5, 0.2616], ["H", 0.5, 0.8333, 0.2616], ["H", 0.6667, 0.6667, 0.2616], ["H", 0.6667, 0.1667, 0.2616], ["H", 0.8333, 0.5, 0.2616], ["H", 0.0, 0.8333, 0.2616], ["H", 1.0, 0.3333, 0.2616], ["Y", 0.1733, 0.8054, 0.8614], ["O", 0.0579, 0.6918, 0.7854], ["O", 0.2045, 0.7055, 0.8996], ["O", 0.3568, 0.7071, 0.6521], ["Y", 0.2557, 0.2876, 0.7916], ["Y", 0.8448, 0.4103, 0.8687], ["O", 0.1337, 0.2082, 0.8322], ["O", 0.5249, 0.007, 0.9589], ["Y", 0.5835, 0.9977, 0.871], ["O", 0.6798, 0.0241, 0.6941], ["O", 0.497, 0.3213, 0.902], ["O", 0.0394, 0.3944, 0.8444], ["O", 0.2016, 0.4309, 0.7109], ["O", 0.4308, 0.9716, 0.7027], ["Nb", 0.9775, 0.1998, 0.8475], ["O", 0.129, 0.245, 0.7502], ["O", 0.8166, 0.646, 0.6487], ["O", 0.3842, 0.2521, 0.7108], ["O", 0.3292, 0.1893, 0.651], ["Y", 0.5538, 0.1906, 0.9309], ["O", 0.0069, 0.4721, 0.9618], ["O", 0.3929, 0.0006, 0.8874], ["O", 0.9895, 0.4979, 0.6482], ["O", 0.4241, 0.3323, 0.8294], ["O", 0.9257, 0.0108, 0.9262], ["O", 0.5344, 0.1181, 0.8325], ["O", 0.1262, 0.0069, 0.7048], ["Nb", 0.839, 0.0406, 0.6736], ["O", 0.4921, 0.0052, 0.6484], ["Nb", 0.0108, 0.3168, 0.7337], ["Y", 0.7074, 0.983, 0.9368], ["O", 0.6421, 0.6483, 0.8967], ["O", 0.9511, 0.4205, 0.7079], ["O", 0.4848, 0.482, 0.9578], ["Y", 0.343, 0.86, 0.9313], ["O", 0.9812, 0.8173, 0.7517], ["O", 0.9339, 0.8026, 0.8208], ["Y", 0.9844, 0.2961, 0.9353], ["O", 0.9974, 0.6105, 0.8482], ["O", 0.3635, 0.5595, 0.8503], ["O", 0.8394, 0.1648, 0.6467], ["O", 0.6765, 0.3564, 0.9591], ["O", 0.6445, 0.6617, 0.8205], ["Y", 0.2333, 0.905, 0.7245], ["Y", 0.6241, 0.962, 0.7419], ["Nb", 0.4998, 0.8688, 0.675], ["O", 0.6061, 0.0921, 0.7772], ["O", 0.2607, 0.9661, 0.7696], ["Nb", 0.0761, 0.8772, 0.7918], ["O", 0.7004, 0.145, 0.9076], ["O", 0.8802, 0.65, 0.7054], ["O", 0.2294, 0.9708, 0.8267], ["O", 0.0175, 0.8515, 0.886], ["O", 0.851, 0.1497, 0.7435], ["O", 0.8383, 0.5598, 0.9011], ["Y", 0.1968, 0.5173, 0.8801], ["O", 0.1571, 0.3004, 0.9596], ["Y", 0.31, 0.287, 0.9315], ["Y", 0.4881, 0.1726, 0.6772], ["Y", 0.3318, 0.6104, 0.7417], ["O", 0.3028, 0.5062, 0.786], ["Y", 0.1579, 0.5403, 0.6767], ["O", 0.647, 0.341, 0.7094], ["O", 0.0319, 0.2225, 0.8876], ["O", 0.6468, 0.3196, 0.6478], ["O", 0.7901, 0.3609, 0.8078], ["O", 0.8709, 0.1356, 0.8079], ["O", 0.8862, 0.9854, 0.8592], ["O", 0.1655, 0.8171, 0.9579], ["O", 0.9647, 0.9988, 0.6485], ["Y", 0.3688, 0.1503, 0.8571], ["Y", 0.0903, 0.5478, 0.8093], ["O", 0.7456, 0.8684, 0.7614], ["Y", 0.7432, 0.7067, 0.7323], ["Nb", 0.715, 0.1699, 0.811], ["Y", 0.9766, 0.8295, 0.6733], ["O", 0.6538, 0.8683, 0.6508], ["O", 0.4877, 0.7656, 0.7091], ["Y", 0.9587, 0.5846, 0.7431], ["O", 0.037, 0.4446, 0.7639], ["O", 0.6896, 0.4713, 0.8516], ["Y", 0.8199, 0.6881, 0.8636], ["O", 0.5258, 0.8465, 0.9076], ["O", 0.6076, 0.9188, 0.8247], ["Y", 0.6867, 0.5355, 0.9332], ["O", 0.2834, 0.7427, 0.8275], ["O", 0.4368, 0.8013, 0.7696], ["O", 0.8611, 0.6602, 0.9599], ["O", 0.9881, 0.1692, 0.6976], ["Y", 0.4542, 0.6848, 0.8136], ["O", 0.7809, 0.1858, 0.8533], ["O", 0.4577, 0.3112, 0.7721], ["Y", 0.3984, 0.9407, 0.7999], ["Y", 0.8146, 0.4706, 0.675], ["Y", 0.0133, 0.6237, 0.932], ["Y", 0.2096, 0.2369, 0.6843], ["Y", 0.4776, 0.6524, 0.9313], ["O", 0.3389, 0.6875, 0.9583], ["Y", 0.8014, 0.8998, 0.8089], ["O", 0.18, 0.6854, 0.7213], ["O", 0.517, 0.5388, 0.7294], ["O", 0.8295, 0.8863, 0.7009], ["Y", 0.9799, 0.0221, 0.739], ["O", 0.0344, 0.0225, 0.7864], ["O", 0.6525, 0.7947, 0.9607], ["Nb", 0.0141, 0.0198, 0.8924], ["O", 0.3299, 0.4659, 0.9055], ["O", 0.2102, 0.1304, 0.8933], ["O", 0.722, 0.5191, 0.7578], ["O", 0.9955, 0.4409, 0.9033], ["Nb", 0.5332, 0.3796, 0.7351], ["O", 0.1869, 0.3749, 0.6511], ["O", 0.8274, 0.1569, 0.9642], ["Y", 0.4883, 0.4811, 0.8688], ["O", 0.3618, 0.1558, 0.958], ["O", 0.149, 0.8299, 0.652], ["Y", 0.6339, 0.454, 0.8057]]}, "definitions": "The barrier for holes is the channel's valence edge less the insulator's, and that for electrons is the insulator's conduction edge less the channel's. By our own rule, the glass's valence edge passes over one filled level for every 20 anions, which in oxides usually puts it 0.2 to 0.7 eV under the highest, and with nitrogen can put it further. Its conduction edge passes over up to as many empty levels that are spread over fewer than ten atoms.", "run_times": ["r²SCAN and HSE06 on the channel's crystal (4 atoms): 11 s on 16 vCPUs (Intel Xeon).", "melt, quench and vibrations of the glass with PET-MAD, 6 runs (97 atoms): 916 to 1,839 s each on 4 vCPUs (AMD EPYC, Intel Xeon).", "r²SCAN relaxation of the glass in the DFT code, 6 runs (97 atoms): 87 to 740 s each on 16 vCPUs (AMD EPYC, Intel Xeon).", "levels of the glass in the DFT code, once with HSE06 and twice with dielectric-dependent PBE0, 6 runs (97 atoms): 154 to 542 s each on 16 vCPUs (AMD EPYC, Intel Xeon).", "melt and quench of the insulator on the channel with PET-MAD, 10 runs (285 atoms): 639 to 1,618 s each on 16 vCPUs (AMD EPYC, Intel Xeon).", "r²SCAN relaxation of the stack in the DFT code, 10 runs (375 atoms): 324 to 1,164 s each on 16 vCPUs (AMD EPYC, Intel Xeon)."]}